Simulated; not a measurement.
{"formula": "Ba2CoPdN", "space_group": "P4/mmm", "property": "band gap", "method": {"name": "HSE06, without phonons or spin–orbit coupling", "program": "dft", "known_error": "In our tests HSE06 left no gap in two magnets that are measured to have one of about 1 eV or more."}, "notes": ["The calculation keeps the crystal's symmetry, so it could miss a gap that needs orbitals or charges to order, or atoms to pair.", "The remaining notes are on the crystal's structure and ground state.", "r²SCAN can give a metal moments that are too large, or that the real one lacks, and can choose the wrong order."], "structure": {"cell": {"a": 5.721, "c": 3.559}, "sites": [["Ba", "2e", 0, 0.5, 0.5], ["Co", "1a", 0, 0, 0], ["Pd", "1c", 0.5, 0.5, 0], ["N", "1b", 0, 0, 0.5]], "relaxed_in": "r²SCAN", "starting_structure": "a calculated one from the Alexandria database"}, "values": {"band_gap_eV": 0.0}, "ground_state": {"method": "r²SCAN", "program": "dft", "energy_above_hull_meV_per_atom": 60, "band_gap_eV": 0.0, "magnetic_order": "antiferromagnetic"}, "notes_on_the_results": {"notes": ["The valence and conduction bands overlap, by at least 0.50 eV."]}, "run_times": {"this_property": ["HSE06 single point with band energies, 2 runs (10 atoms, 64 k-points, bands at 3 k-points, spin-polarised): 60 to 66 s each on 16 vCPUs (AMD EPYC).", "PBEsol+U single point, 2 runs (10 atoms, 3×3×3 k-mesh, spin-polarised): 10 to 11 s each on 4 vCPUs (AMD EPYC).", "PBEsol+U search for the lowest filling of the orbitals (10 atoms, 3×3×3 k-mesh, spin-polarised, light settings): 37 s on 4 vCPUs (AMD EPYC).", "Together these used 37 vCPU-minutes."]}}